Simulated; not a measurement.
{"formula": "InAl2N3", "space_group": "Cc", "property": "Seebeck coefficient against doping and temperature", "of": {"carriers": "holes"}, "method": {"name": "Boltzmann equation at a constant relaxation time, on r²SCAN's bands with spin–orbit coupling", "program": "The DFT code and BoltzTraP2 26.3.1", "known_error": "In our only tests with gaps over 1 eV in r²SCAN, on three oxides and TiCoSb, whose gaps reach 2.2 eV, it fell short of all 14 measured coefficients, typically by a third."}, "notes": ["BoltzTraP2 interpolated the bands from 324 k-points that symmetry leaves distinct, and misses further points near the edges by about 2 meV.", "Each mass is that of one parabolic band with as many holes and the same conductivity or Seebeck coefficient.", "The values without an axis are for grains of all orientations side by side. In so low a symmetry the axes are the conductivity's principal ones, which are found anew at each doping and temperature.", "While one sign of carrier conducts, the coefficient depends on how the relaxation time changes with energy, and not on its length. The second set of values has scattering in proportion to the density of states, which in doped crystals missed measurements by more, nearly always falling short, and sometimes had the wrong sign.", "Doping only moves the Fermi level in the static crystal's bands, which is crude at 10²¹ per cm³. Phonon drag and polarons are left out, and whether the crystal can be so doped or so heated isn't calculated.", "The remaining notes are on the crystal's structure and ground state.", "The gap in r²SCAN is typically 20 to 30% too narrow, by our tests."], "caution": "Some of these results are doubtful; see the notes after them.", "structure": {"cell": {"a": 5.59, "b": 9.73, "c": 5.554, "beta": 108.9}, "sites": [["In", "4a", 0, 0.0875, 0], ["Al", "4a", 0.0003, 0.4175, 0.9971], ["Al", "4a", 0.4979, 0.2444, 0.9965], ["N", "4a", 0.3524, 0.3987, 0.0962], ["N", "4a", 0.3589, 0.2309, 0.6312], ["N", "4a", 0.407, 0.0811, 0.1343]], "relaxed_in": "r²SCAN", "starting_structure": "a calculated one from the Alexandria database"}, "values": {"net_doping_per_cm3": [1e+18, 1e+19, 1e+20, 1e+21], "seebeck_coefficient_microvolt_per_K": {"300 K": [664, 466, 272, 103], "600 K": [755, 557, 360, 174], "900 K": [807, 609, 412, 220]}, "seebeck_coefficient_with_scattering_by_density_of_states_microvolt_per_K": {"300 K": [597, 400, 209, 61], "600 K": [691, 493, 296, 115], "900 K": [746, 548, 350, 161]}, "seebeck_coefficient_by_axis_microvolt_per_K": {"best conducting": {"300 K": [659, 461, 267, 95], "600 K": [740, 542, 344, 155], "900 K": [784, 586, 388, 194]}, "second": {"300 K": [672, 474, 278, 110], "600 K": [771, 573, 376, 194], "900 K": [827, 629, 431, 240]}, "third": {"300 K": [703, 506, 317, 161], "600 K": [837, 639, 442, 251], "900 K": [888, 690, 492, 294]}}, "conductivity_over_relaxation_time_1e18_per_ohm_m_s": {"300 K": [0.017, 0.17, 1.7, 15], "600 K": [0.014, 0.14, 1.4, 13], "900 K": [0.012, 0.12, 1.1, 11]}, "conductivity_over_relaxation_time_by_axis_1e18_per_ohm_m_s": {"best conducting": {"300 K": [0.037, 0.37, 3.7, 33], "600 K": [0.029, 0.29, 2.9, 25], "900 K": [0.022, 0.22, 2.2, 20]}, "second": {"300 K": [0.01, 0.1, 1.0, 9.0], "600 K": [0.0093, 0.093, 0.93, 8.7], "900 K": [0.0084, 0.084, 0.83, 8.0]}, "third": {"300 K": [0.0025, 0.025, 0.25, 3.2], "600 K": [0.0036, 0.036, 0.36, 4.1], "900 K": [0.0043, 0.043, 0.43, 4.6]}}, "fermi_level_below_the_valence_band_top_eV": {"300 K": [-0.13, -0.07, -0.01, 0.09], "600 K": [-0.33, -0.21, -0.09, 0.05], "900 K": [-0.55, -0.37, -0.19, 0.0]}, "conductivity_mass_in_electron_masses": {"300 K": [1.7, 1.7, 1.7, 1.9], "600 K": [2.0, 2.0, 2.0, 2.2], "900 K": [2.4, 2.4, 2.5, 2.6]}, "seebeck_mass_in_electron_masses": {"300 K": [3.7, 3.7, 3.8, 3.7], "600 K": [3.8, 3.8, 3.8, 3.8], "900 K": [3.8, 3.8, 3.8, 3.8]}, "highest_power_factor_over_relaxation_time_1e10_W_per_m_K2_s": {"300 K": 18, "600 K": 39, "900 K": 52}, "doping_at_that_power_factor_per_cm3": {"300 K": 5e+20, "600 K": 1e+21, "900 K": 1e+21}, "seebeck_coefficient_at_that_power_factor_microvolt_per_K": {"300 K": 151, "600 K": 174, "900 K": 220}, "gap_of_these_bands_eV": 2.48}, "ground_state": {"method": "r²SCAN", "program": "dft", "energy_above_hull_meV_per_atom": 50, "magnetic_order": "none"}, "notes_on_the_results": {"notes": ["The bands have a gap of 2.48 eV, against a gap of 2.49 eV without spin–orbit coupling.", "Within 0.3 eV of their top, the valence bands have maxima at the zone-boundary point k = (0, 1, 0) (one valley) and at Γ (one valley, 0.13 eV lower). Here k is in the reciprocal axes of the conventional cell. Valleys with a barrier of under 15 meV between them count as one.", "The highest power factor is sought among the dopings of 10¹⁷ to 10²¹ per cm³ that give the coefficient the carriers' own sign, and leave the Fermi level within 0.5 eV of the gap. At 600 and 900 K it is still rising at one of those limits.", "The remaining notes are on the crystal's structure and ground state.", "Another structure of this formula, one from the Materials Project in space group Cmc2_1, lies 42 meV per atom below the crystal."]}, "run_times": {"this_property": ["r²SCAN+SOC single point with band energies, 3 runs (12 atoms, 4×4×4 k-mesh): from 11 s (bands at 42 k-points) to 28 s (bands at 226 k-points) on 16 vCPUs (AMD EPYC), summing to 59 s.", "BoltzTraP2, band interpolation and Boltzmann transport (12 atoms, 14 bands, 324 irreducible k-points): 8 s on 4 vCPUs (AMD EPYC).", "BoltzTraP2, band interpolation and search for valleys (12 atoms, 14 bands, 324 irreducible k-points): 6 s on 4 vCPUs (AMD EPYC).", "Together these used 17 vCPU-minutes."]}}